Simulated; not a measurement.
{"step": "acac* + N2H4* → Hacac* + NH2NH*", "abbreviations": {"Hacac": "acetylacetone (enol), C5H8O2", "acac": "acetylacetonate, C5H7O2"}, "face": "Ir(100)", "about": "Part of a network of reactions for the thermal atomic layer deposition of Ir on itself. The slab was cut from the crystal at rev-vdW-DF2's lattice (a = 3.859 Å), and is 7.7 Å thick, with its lowest 60% of atoms held. In rev-vdW-DF2 its surface energy is 22% above that of the lowest face that was tried, (111). In rev-vdW-DF2's tests of this slab with Cl, CO and an adatom, a finer k-mesh than the energies' moved an energy of adsorption by up to 0.009 eV (0.5%), a wider cell (where the site was the same) by 0.02 eV (0.9%), and more held layers by 0.06 eV (3.3%), where the percentages are of those energies' mean size. This face is as it was cut. A real clean Ir(100) takes on a denser, nearly hexagonal top layer, which many adsorbates undo, and which wasn't calculated.", "method": "Plane-wave PAW DFT in our DFT code. rev-vdW-DF2 made the structures and vibrations, from starts that learned potentials proposed, and r²SCAN+rVV10, optB88-vdW and RPBE are single points on those structures. optB88-vdW is close kin to rev-vdW-DF2, so their agreement shows little, and RPBE has no dispersion, so it binds large fragments too weakly. A star marks what is adsorbed. Each fragment is alone in its cell on a clean face, where a film that grows is crowded and rough. Energies are electronic, with no zero-point energy unless they say so. The slab is Ir80, with its lowest 48 atoms held, in a cell of 1.19 nm² by 25 Å, with a dipole correction. Its k-mesh is 2×2 shifted for structures and 3×3 shifted for energies, which are extrapolated from a Gaussian smearing of 0.2 eV. Each energy had a search for lower electronic states. rev-vdW-DF2's also tested for a magnet, and the other methods have spin only where it found one. Wavenumbers are with the slab held still, so by the reduced mass the stretch of a bond to one of its atoms is too low, by up to about half where that atom is much the lighter. Reactants and products are each at their lowest found, and apart, from runs that aren't among those timed here. Atoms count as bonded within 1.22 times the sum of their covalent radii plus 0.1 Å, and hollows of different stacking aren't told apart.", "search": "The learned potential PET-MAD began 18 scans and 40 guesses with the bonds half made, and refined the lowest, which it also tried at 24 other places. Another learned potential climbed from 32 copies of the lowest tops. DFT tried 2 of the lowest paths, and a lower one may exist. Moves between sites and conformers are taken to be faster than the step. One calculator jumped between all these structures, which is the likely cause of any warning on its trajectory's energy.", "known_errors": ["Against 15 barriers of small molecules on Ru, Rh, Ir and NiAl, derived from measurements (three are those of functionals that match molecular beams, one of them RPBE), the mean absolute error was 0.41 eV (46% of the mean size) in rev-vdW-DF2, 0.50 (55%) in r²SCAN+rVV10, 0.35 (39%) in optB88-vdW and 0.16 (18%) in RPBE. On average rev-vdW-DF2 put the 7 from the gas 0.56 eV (77%) too low, the 5 splittings on the surface 0.29 eV (31%) too low and the 3 recombinations 0.28 eV (22%) too high. In rev-vdW-DF2, 29 differences between them of over 0.2 eV (0.87 on average) were 58% off, and 86% had the right sign. So rev-vdW-DF2 missed our pass mark (0.2 eV and 25%, with differences under 50% off and 85% right in sign). RPBE met it. Trends between faces are barely tested. No measured case had a halogen, a precursor or a large ligand, or was on Mo or a silicide.", "A random 162 steps were searched again on PET-MAD alone, about three times as hard and from another seed. In rev-vdW-DF2 its top was over 0.1 eV lower (about 14% of a typical barrier) in 24, and that much higher in 11. Only 10 of the lower ones were converged saddles that lead to the products, and those were at most 0.5 eV lower.", "As a test of the program alone, VASP made r²SCAN+rVV10 single points on the same structures for 1099 steps of smaller fragments without spin. Its barriers differed from our DFT code's by a mean 0.004 eV (0.6% of their mean size), and by at most 0.03."], "outcome": "The top is a saddle that was converged on DFT's forces, with a negative curvature along its mode. DFT relaxations from its two sides gave the structures before and after it. Those could stop at 0.05 eV/Å, so either may be a shelf and no true minimum.", "top_above_the_reactants_eV": {"r²SCAN+rVV10": 0.97, "optB88-vdW": 0.74, "RPBE": 0.69}, "reaction_energy_eV": {"rev-vdW-DF2": -0.26, "r²SCAN+rVV10": -0.29, "optB88-vdW": -0.24, "RPBE": -0.09, "range": "0.20 eV, 91% of their mean size (0.05 eV without RPBE)", "signs": "agree"}, "rates": {"about": "By transition-state theory, at kT/h over the highest in free energy of the top and the two sides, with no tunnelling, diffusion or count of equivalent paths. Where two fragments meet, a constant is per site, and is to be multiplied by both coverages. The adsorbate's atoms vibrate harmonically on a rigid slab, with imaginary modes and those under 50 cm⁻¹ raised to that, which understates the entropy of what is loosely bound.", "°C": [200, 300, 400], "forward": {"rev-vdW-DF2_zero_point_change_to_the_top_eV": -0.12, "rev-vdW-DF2_prefactor_over_the_top_at_300_°C_per_s": "1.8e+13", "log10_rate_constant_per_s": {"rev-vdW-DF2": [5.8, 7.2, 8.1], "r²SCAN+rVV10": [4.2, 5.8, 7.0], "optB88-vdW": [6.6, 7.8, 8.6], "RPBE": [7.2, 8.3, 9.1], "range": [3.0, 2.5, 2.1], "range_without_RPBE": [2.4, 2.0, 1.6]}}, "backward": {"rev-vdW-DF2_zero_point_change_to_the_top_eV": -0.1, "rev-vdW-DF2_prefactor_over_the_top_at_300_°C_per_s": "1.1e+14", "log10_rate_constant_per_s": {"rev-vdW-DF2": [3.5, 5.4, 6.8], "r²SCAN+rVV10": [1.5, 3.8, 5.4], "optB88-vdW": [4.5, 6.3, 7.5], "RPBE": [6.7, 8.1, 9.0], "range": [5.2, 4.3, 3.6], "range_without_RPBE": [3.0, 2.5, 2.1]}}}, "in_rev-vdW-DF2": {"apart": {"acac*": "C to 1 Ir (×2); O to 1 Ir (×2); C to 2 Ir", "N2H4*": "N to 1 Ir (×2)", "Hacac*": "C to 1 Ir (×2); O to 1 Ir (×2); C to 2 Ir", "NH2NH*": "N to 2 Ir; N to 1 Ir"}, "along_the_path": {"before": {"eV_against_the_top_on_the_structures_mesh": -0.24, "parting_N15–H16_Å": 1.05, "forming_O14–H16_Å": 1.77, "bonded": "C to 1 Ir (×2); O to 1 Ir; N to 1 Ir (×2)"}, "top": {"eV_against_the_top_on_the_structures_mesh": 0.0, "parting_N15–H16_Å": 1.39, "forming_O14–H16_Å": 1.15, "bonded": "C to 1 Ir (×2); O to 1 Ir; N to 1 Ir (×2)"}, "after": {"eV_against_the_top_on_the_structures_mesh": -0.02, "parting_N15–H16_Å": 1.66, "forming_O14–H16_Å": 1.03, "bonded": "C to 1 Ir (×2); O to 1 Ir; N to 1 Ir (×2)"}}, "at_the_top": {"bonds_to_the_slab_Å": {"C7–Ir(s)": [2.19], "C9–Ir(s)": [2.14], "O14–Ir(s)": [2.14], "N15–Ir(s)": [2.06], "N18–Ir(s)": [2.14]}, "own_bonds_Å": {"C1–C5": 1.51, "C5–O6": 1.23, "C5–C7": 1.5, "C7–C9": 1.51, "C9–C10": 1.52, "C9–O14": 1.44, "O14–H16": 1.15, "N15–N18": 1.45}, "bader_charge_e": -0.35, "bader_charges_e": {"C1": -0.02, "C5": 0.93, "O6": -1.13, "C7": -0.14, "C9": 0.35, "C10": 0.03, "O14": -1.01, "N15": -0.68, "N18": -0.66}, "work_function_eV": {"clean": 5.81, "with_it": 4.83}, "d_band_centre_of_the_bonded_atoms_when_clean_eV": -2.02, "largest_move_of_a_slab_atom_Å": 0.09, "wavenumbers_cm-1": "586i 56 85 117 119 134 139 176 195 197 250 261 274 332 351 420 445 488 527 532 603 624 660 684 724 767 824 907 918 930 969 999 1018 1065 1102 1127 1152 1177 1276 1295 1324 1340 1378 1395 1413 1414 1420 1538 1571 1634 2910 2911 2923 2986 2990 3024 3035 3290 3345 3378", "structure_Å": "C1 0.00 0.00 3.34; H2 0.99 -0.14 2.89; H3 0.08 0.20 4.42; H4 -0.45 0.89 2.87; C5 -0.91 -1.19 3.13; O6 -1.92 -1.33 3.84; C7 -0.51 -2.19 2.09; H8 0.57 -2.35 2.22; C9 -1.16 -3.56 2.04; C10 -0.65 -4.56 3.06; H11 -0.94 -4.22 4.07; H12 -1.09 -5.55 2.88; H13 0.45 -4.65 3.01; O14 -2.59 -3.60 2.04; N15 -3.87 -1.46 2.01; H16 -3.17 -2.63 2.22; H17 -3.50 -0.74 2.65; N18 -5.32 -1.43 2.08; H19 -5.65 -0.61 2.61; H20 -5.66 -2.29 2.53; Ir(s) -0.54 -1.33 0.08; Ir(s) -0.56 -4.05 0.04; Ir(s) -3.28 -4.07 0.07; Ir(s) -3.29 -1.24 0.05; Ir(s) -6.05 -1.31 0.08"}}, "run_times": ["a search for a fragment's poses with the learned potential PET-MAD (94 atoms): 1,324 s on 16 vCPUs (Intel Xeon).", "a search for a step's saddles with the learned potential PET-MAD (100 atoms): 3,577 s on 16 vCPUs (Intel Xeon).", "rev-vdW-DF2 search for a saddle and its ends in our DFT code, with the learned potential PET-MAD choosing the steps, 2 runs (100 atoms): 624 to 4,828 s each on 16 vCPUs (Intel Xeon).", "rev-vdW-DF2 relaxation of a slab in our DFT code (80 atoms): 58 s on 16 vCPUs (Intel Xeon).", "rev-vdW-DF2 single point on a slab in our DFT code, with a search for lower electronic states, 3 runs (80 to 100 atoms): 29 to 641 s each on 16 vCPUs (AMD EPYC).", "r²SCAN+rVV10 single point on a slab in our DFT code, with a search for lower electronic states, 2 runs (80 to 100 atoms): 193 to 350 s each on 16 vCPUs (AMD EPYC).", "optB88-vdW single point on a slab in our DFT code, with a search for lower electronic states, 2 runs (80 to 100 atoms): 49 to 176 s each on 16 vCPUs (AMD EPYC, Intel Xeon).", "RPBE single point on a slab in our DFT code, with a search for lower electronic states, 2 runs (80 to 100 atoms): 56 to 145 s each on 16 vCPUs (AMD EPYC, Intel Xeon).", "searches for saddles and their ends with a learned potential, and not DFT (100 atoms): 24 s on one shared H100.", "rev-vdW-DF2 force constants of an adsorbate by finite differences in our DFT code, 4 runs (100 atoms): 1,316 to 2,410 s each on 16 vCPUs (Intel Xeon)."]}